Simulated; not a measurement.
{"formula": "AgAu6Bi", "space_group": "P4/mmm", "property": "Mössbauer parameters", "of": {"nucleus": "197Au"}, "method": {"name": "r²SCAN", "program": "dft", "known_error": "Those of linear gold(I) were 11 to 38% too small, and those of square-planar gold(III) up to 1.9 mm/s off, most of all where the measured one is near zero."}, "notes": ["Spin–orbit coupling is left out, which can move the gradients at and beside Au and Bi. In our tests it moved some heavy elements' by next to nothing, and Bi's in Bi₂Se₃ by over half."], "values": {"sites": {"Au1": {"isomer_shift_mm_per_s": null, "quadrupole_splitting_mm_per_s": -0.26, "Vzz_1e21_V_per_m2": -2.42, "asymmetry": 0, "Vzz_axis": "along c"}, "Au2": {"isomer_shift_mm_per_s": null, "quadrupole_splitting_mm_per_s": -0.74, "Vzz_1e21_V_per_m2": -6.98, "asymmetry": 0, "Vzz_axis": "along c"}, "Au3": {"isomer_shift_mm_per_s": null, "quadrupole_splitting_mm_per_s": -0.73, "Vzz_1e21_V_per_m2": -6.86, "asymmetry": 0.11, "Vzz_axis": "at right angles to c"}}}, "structure": {"cell": {"a": 4.259, "c": 8.36}, "sites": [["Ag", "1a", 0, 0, 0], ["Au", "1c", 0.5, 0.5, 0], ["Au", "1d", 0.5, 0.5, 0.5], ["Au", "4i", 0, 0.5, 0.2335], ["Bi", "1b", 0, 0, 0.5]], "relaxed_in": "r²SCAN", "starting_structure": "a calculated one from the Alexandria database"}, "ground_state": {"method": "r²SCAN", "program": "dft", "energy_above_hull_meV_per_atom": 73, "magnetic_order": "none"}, "notes_on_the_results": {"notes": ["The parameters are for atoms at rest. Velocities are for the γ ray of 77.3 keV. The splitting has the sign of eQVzz, for the ground level's tabulated quadrupole moment Q of +547 mb (Stone, IAEA, INDC(NDS)-0833, 2021). A site's number counts its element's sites in the structure's order.", "At Au1 the isomer shift comes out as −0.26 mm/s.", "At Au2 the isomer shift comes out as +0.37 mm/s.", "At Au3 the isomer shift comes out as +0.07 mm/s.", "By Löwdin's projections in the DFT code, Au1's d orbitals hold 9.78 electrons, and dxy + dx²−y² − (dxz + dyz)/2 − dz² is +0.01, with z along the axis of Vzz; Au2's d orbitals hold 9.75 electrons, and dxy + dx²−y² − (dxz + dyz)/2 − dz² is −0.04, with z along the axis of Vzz; Au3's d orbitals hold 9.78 electrons, and dxy + dx²−y² − (dxz + dyz)/2 − dz² is −0.01, with z along the axis of Vzz. These counts move charge from anions to cations, so they compare only between sites with like neighbours, and to about 0.03 electron. A positive imbalance makes Vzz more positive, but uneven p orbitals, which aren't counted, often outweigh it.", "The isomer shift is against a source in Pt, from the density at the nucleus by a straight line that is fitted to the measured shifts of 12 sites. It misses those by nearly a fifth of their range, so the shift isn't given as a value.", "The remaining notes are on the crystal's structure and ground state.", "Spin–orbit coupling takes the ground state's density of states at the Fermi level from 0.30 to 0.37 per eV per atom."]}, "run_times": {"this_property": ["r²SCAN single point with electric field gradients (8 atoms, 2,700 k-points): 1.8 min on 4 vCPUs (Intel Xeon).", "r²SCAN single point with electric field gradients on a coarser k-mesh as a check (8 atoms, 1,210 k-points): 48 s on 4 vCPUs (Intel Xeon).", "r²SCAN single point (8 atoms, 576 k-points): 39 s on 4 vCPUs (Intel Xeon).", "Together these used 13 vCPU-minutes."]}}